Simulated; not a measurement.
{"formula": "Sr2InF7", "space_group": "P2_1/c", "property": "elastic stiffness", "method": {"name": "r²SCAN, from the stresses under strains of about 1% with the atoms relaxed, at 0 K", "program": "dft", "known_error": "In our tests of r²SCAN on semiconductors and insulators without moments, the bulk modulus was typically 6% from the measured one (167 crystals), and the shear modulus 4%, mostly too high (57)."}, "notes": ["The constants are the independent ones, in Voigt's notation, with x along a and y in the plane of a and b.", "The first three moduli are a polycrystal's, as Hill's means of Reuss's and Voigt's bounds, and they give the sound speeds and the Debye temperature. The hydrostatic bulk modulus is a single crystal's, in the limit of zero pressure. The minimum conductivity is Cahill's estimate of what vibrations alone would carry in the same solid fully disordered, at high temperature, and isn't the crystal's.", "An elastically stable crystal can still have unstable vibrations.", "The remaining notes are on the crystal's structure and ground state.", "The gap of a halide in r²SCAN is typically 25 to 35% too narrow, by our tests."], "values": {"bulk_modulus_GPa": 74.3, "shear_modulus_GPa": 36.2, "young_modulus_GPa": 93.5, "poisson_ratio": 0.29, "elastically_stable": true, "elastic_constants_GPa": {"C11": 89.6, "C12": 54.1, "C13": 51.7, "C22": 133, "C23": 59.4, "C33": 131, "C44": 37.7, "C55": 43.2, "C66": 41.8, "C15": -1.2, "C25": -1.5, "C35": 2.1, "C46": 1.8}, "density_g_per_cm3": 5.04, "hydrostatic_bulk_modulus_GPa": 72.6, "bulk_modulus_bounds_GPa": [72.6, 75.9], "shear_modulus_bounds_GPa": [35.4, 37.1], "universal_anisotropy_index": 0.28, "bulk_over_shear_modulus": 2.05, "young_moduli_along_x_y_z_GPa": [60.3, 92.4, 92.5], "linear_compressibilities_along_x_y_z_per_TPa": [7.41, 3.01, 3.36], "longitudinal_sound_speed_km_per_s": 4.93, "transverse_sound_speed_km_per_s": 2.68, "mean_sound_speed_km_per_s": 2.99, "debye_temperature_K": 370, "minimum_lattice_thermal_conductivity_W_per_m_K": 0.99}, "structure": {"cell": {"a": 5.46, "b": 12.288, "c": 8.302, "beta": 90.65}, "sites": [["Sr", "4e", 0.2366, 0.0622, 0.3244], ["Sr", "4e", 0.2359, 0.7211, 0.4457], ["In", "4e", 0.2795, 0.1251, 0.7874], ["F", "4e", 0.0126, 0.2448, 0.3065], ["F", "4e", 0.0139, 0.1043, 0.5899], ["F", "4e", 0.2003, 0.5419, 0.2879], ["F", "4e", 0.2079, 0.1414, 0.0348], ["F", "4e", 0.368, 0.5729, 0.6256], ["F", "4e", 0.4941, 0.1042, 0.5745], ["F", "4e", 0.4947, 0.229, 0.2981]], "relaxed_in": "r²SCAN", "starting_structure": "a measured one from the Crystallography Open Database"}, "ground_state": {"method": "r²SCAN", "program": "dft", "energy_above_hull_meV_per_atom": 0, "magnetic_order": "none"}, "run_times": {"this_property": ["r²SCAN relaxation in a fixed cell for the elastic constants, 9 runs (40 atoms, 36 k-points): from 22 s (3 steps) to 47 s (5 steps) on 16 vCPUs (AMD EPYC), summing to 5.3 min."]}}